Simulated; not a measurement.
{"formula": "InBrCl4", "space_group": "C2/c", "property": "spin–orbit splittings at the band edges", "method": {"name": "r²SCAN with spin–orbit coupling", "program": "dft", "known_error": "In our tests on 11 semiconductors with no atom heavier than tellurium, r²SCAN's split-off energies were typically 5% under the measured ones (in Carrier and Wei, arXiv:cond-mat/0403409), while its gaps are usually too narrow, and its spin splittings have had only one test against measurement (Sakano et al., arXiv:1205.3005)."}, "notes": ["The bands, and so the gap, were made self-consistent with spin–orbit coupling, with no atom moved.", "The crystal has an inversion, which with time reversal keeps every level twofold, so no band's spins are split.", "Coordinates of k are in the reciprocal axes of the conventional cell.", "The remaining notes are on the crystal's structure and ground state.", "The gap of a halide in r²SCAN+rVV10 is typically 25 to 35% too narrow, by our tests."], "structure": {"cell": {"a": 7.192, "b": 16.992, "c": 6.362, "beta": 97.05}, "sites": [["In", "4e", 0, 0.0538, 0.25], ["Br", "4e", 0, 0.6583, 0.25], ["Cl", "8f", 0.1798, 0.1629, 0.0935], ["Cl", "8f", 0.2072, 0.048, 0.5988]], "relaxed_in": "r²SCAN+rVV10", "starting_structure": "a calculated one from the Alexandria database"}, "values": {"r²SCAN_gap_without_the_coupling_eV": 2.83, "r²SCAN_gap_with_the_coupling_eV": 2.8, "valence_top_at": "near k = (0, 1, 0.17)", "conduction_bottom_at": "near k = (0.43, 0.01, 0.08)", "valence_spin_splitting_meV": 0, "valence_spin_splitting_coefficient_α_eV_Å": 0, "conduction_spin_splitting_meV": 0, "conduction_spin_splitting_coefficient_α_eV_Å": 0}, "ground_state": {"method": "r²SCAN+rVV10", "program": "dft", "energy_above_hull_meV_per_atom": 52, "magnetic_order": "none"}, "notes_on_the_results": {"notes": ["Without the coupling, neither edge is a threefold level that lies clear of the other bands, so no split-off energy is given."]}, "run_times": {"this_property": ["r²SCAN single point, 2 runs (12 atoms): 11 s (24 k-points) and 25 s (120 k-points) on 4 vCPUs (Intel Xeon).", "r²SCAN single point with band energies, 2 runs (12 atoms, 24 k-points): 10 s (bands at 81 k-points) and 13 s (bands at 45 k-points) on 16 vCPUs (Intel Xeon).", "r²SCAN single point with band energies (12 atoms, 24 k-points, bands at 35 k-points): 28 s on 4 vCPUs (Intel Xeon).", "r²SCAN+SOC single point with band energies (12 atoms, 24 k-points, with a search for the band edges over many further k-points): 18 s on 16 vCPUs (Intel Xeon).", "Together these used 15 vCPU-minutes."]}}